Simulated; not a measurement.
{"formula": "Ba2InNbO6", "space_group": "Fm-3m", "property": "large polarons", "method": {"name": "r²SCAN, by Fröhlich's model and Feynman's solution of it, from the band masses, the Born charges and the vibrations at Γ", "program": "dft", "known_error": "In our tests on six simple semiconductors and halides, the electrons' coupling lay within 20% of the value that follows from measurements in five (listed by Devreese, arXiv:cond-mat/0004497) and was half of it in CuCl (whose measured phonon we took from memory), and holes, edges of d or f bands and compounds of Pb, Bi or Po weren't tested."}, "notes": ["Spin–orbit coupling is left out. Where an edge is made of the levels of In, other than s levels, it can change that carrier's mass severalfold, and the other values change with the mass.", "Masses are in electron masses, at the polar phonons' energy from each band edge, and α is the Fröhlich coupling. The model leaves out short-range forces, which can trap a carrier whatever its α.", "The remaining notes are on the crystal's structure and ground state.", "In a wide-gap oxide of Ti, V, Nb, Ta, Mo or W, the gap in r²SCAN is typically 0 to 15% below the measured edge of absorption, by our tests."], "values": {"electron_frohlich_coupling": 4.48, "electron_polaron_binding_meV": 313, "electron_polaron_mass_m_e": 9.0, "hole_frohlich_coupling": 3.98, "hole_polaron_binding_meV": 276, "hole_polaron_mass_m_e": null, "mean_longitudinal_polar_phonon_meV": 65}, "structure": {"cell": {"a": 8.307}, "sites": [["Ba", "8c", 0.25, 0.25, 0.25], ["In", "4a", 0, 0, 0], ["Nb", "4b", 0.5, 0.5, 0.5], ["O", "24e", 0.2603, 0, 0]], "relaxed_in": "r²SCAN", "starting_structure": "a calculated one from the Materials Project"}, "ground_state": {"method": "r²SCAN", "program": "dft", "energy_above_hull_meV_per_atom": 0, "magnetic_order": "none"}, "notes_on_the_results": {"notes": ["ε∞ is 4.53 and ε₀ is 29.0, and 1/ε∞ − 1/ε₀, as a mean over directions, is 0.186. The longitudinal polar modes that screen most lie between 33 and 88 meV.", "Electrons, at X: the conductivity mass is 2.5, and α uses ⟨√m⟩² = 2.7. Summed over the polar modes, α is 4.48, and with a mean phonon of 65 meV the length √(ħ/2mω) is 4.7 Å. The polaron is bound by 313 meV, and its mass is 9.0. With the band's anisotropy, the coupling adds to the polaron's mass, to first order, as α = 5.06 would in a round band. By direction and band, the masses run from about 1.6 to 8.2 or more, so one mass stands for them only roughly. So heavy a carrier, with so short a length, may really be a small polaron, which this model doesn't describe.", "Holes, at Γ: the conductivity mass is 2.2, and α uses ⟨√m⟩² = 2.1, over 3 bands. Summed over the polar modes, α is 3.98, and with a mean phonon of 65 meV the length √(ħ/2mω) is 5.3 Å. The polaron is bound by 276 meV, and its mass is 5.6. The bands' mixing, which is left out, would make the polaron heavier. By direction and band, the masses run from about 0.99 to 24 or more, so one mass stands for them only roughly. So heavy a carrier, with so short a length, may really be a small polaron, which this model doesn't describe. Many carriers would lie further from the edge than the band was followed, so the conductivity mass and the polaron's mass are rough. The band is no ellipsoid, and by a rough estimate its warping could change the polaron's mass by over a fifth. So the polaron's mass counts as no value.", "Each band within 0.12 eV of an edge is calculated out to 0.4 Å⁻¹ from it, and interpolated smoothly between the calculated directions. The conductivity mass is from the carriers' mean squared speed in those bands, by Boltzmann's weights. Their kT is set to two fifths of the phonons' energy, so that a parabolic band's current would be carried at that energy.", "For the coupling and the range of masses, a band is taken as a parabola in each direction, which understates α and the polaron's mass where it flattens further out. Where it doesn't reach the phonons' energy, the parabola is fitted where it comes nearest to that, and is rough. In the coupling, a split-off band counts by its Boltzmann factor at 300 K, or is left out if it's over 0.04 eV away and flat in some direction. A polaron's mass is the conductivity mass times the factor that Feynman's whole solution gives for the ellipsoid that best fits its band."]}, "run_times": {"this_property": ["r²SCAN DFPT Γ-point phonons, permittivity and Born charges with their ground state (10 atoms, 4×4×4 k-mesh, 4×4×4 k-mesh for the density and further k-points of its own for the field's response): 39 s on 4 vCPUs (AMD EPYC).", "r²SCAN single point with band energies, 2 runs (10 atoms, 4×4×4 k-mesh): 9 s (bands at 56 k-points) and 9 s (bands at 49 k-points) on 4 vCPUs (AMD EPYC).", "Together these used 3.8 vCPU-minutes."]}}